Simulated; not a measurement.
{"formula": "Ba6SbB3S12", "space_group": "P2_1/c", "property": "a calculation that gave no result", "of": "the band gap as a Kohn–Sham gap plus an explicit derivative discontinuity", "method": {"name": "the GLLB-SC potential, starting from the crystal as relaxed in r²SCAN+rVV10", "program": "GPAW 26.7.0", "in_general": "Kuisma and colleagues' potential (2010) models exact exchange, and jumps when an electron is added. It runs self-consistently on the ground state's structure, in any antiferromagnetic order, without spin–orbit coupling. Against measured gaps (Tran and Blaha's list, 2017), at measured cells, ours err by 0.35 eV without bias for 29 common s–p semiconductors. They average 0.8 eV too high for 19 wide-gap insulators, and 0.9 too low for four copper(I) compounds. GPAW gives the levels and the discontinuity, and our own scripts find the band edges. Any check in JDFTx uses pseudopotentials from an atomic solver of our own, since it can't read GPAW's files."}, "notes": ["Its times may leave out other runs that it had begun."], "structure": {"cell": {"a": 12.895, "b": 21.103, "c": 8.396, "beta": 101.65}, "sites": [["Ba", "4e", 0.0121, 0.1588, 0.3728], ["Ba", "4e", 0.1091, 0.6316, 0.658], ["Ba", "4e", 0.2642, 0.0825, 0.0585], ["Ba", "4e", 0.2694, 0.0129, 0.5495], ["Ba", "4e", 0.3678, 0.6376, 0.4047], ["Ba", "4e", 0.485, 0.6669, 0.9702], ["Sb", "4e", 0.2607, 0.248, 0.2368], ["B", "4e", 0.0568, 0.0056, 0.7688], ["B", "4e", 0.2357, 0.7201, 0.0274], ["B", "4e", 0.471, 0.5315, 0.7335], ["S", "4e", 0.0784, 0.0194, 0.2382], ["S", "4e", 0.0922, 0.0849, 0.71], ["S", "4e", 0.1119, 0.2046, 0.0369], ["S", "4e", 0.1317, 0.7384, 0.3929], ["S", "4e", 0.1654, 0.5483, 0.3458], ["S", "4e", 0.2301, 0.6343, 0.0315], ["S", "4e", 0.2636, 0.1536, 0.4172], ["S", "4e", 0.3359, 0.5566, 0.7295], ["S", "4e", 0.3447, 0.7397, 0.6598], ["S", "4e", 0.4096, 0.2062, 0.1272], ["S", "4e", 0.4344, 0.4113, 0.315], ["S", "4e", 0.4939, 0.5493, 0.2042]], "relaxed_in": "r²SCAN+rVV10", "starting_structure": "a measured one from the Crystallography Open Database"}, "notes_on_the_results": {"notes": ["It was stopped before it finished."]}, "run_times": {"this_calculation": ["GPAW, GLLB-SC ground state and band-edge search, unfinished (88 atoms, 6 k-points): 20 h on 32 vCPUs (AMD EPYC)."]}}